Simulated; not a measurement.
{"formula": "CaV3O5", "space_group": "P2_1/m", "property": "electric field gradients and quadrupole couplings", "method": {"name": "r²SCAN+U (U = 1 eV on V)", "program": "dft", "known_error": "In our tests on 74 crystals, none a known magnet or with a U, 83 quadrupole couplings lay typically 10% from the measured ones, but small ones can be far off, and in four salts with nearly degenerate d orbitals Fe's Mössbauer splittings were mostly 1.6 to 3 times too large."}, "notes": ["The gradients are for atoms at rest. Vzz is the tensor's principal value of largest size. A coupling is the size of eQVzz/h, for the isotope's tabulated quadrupole moment Q (Stone, IAEA, INDC(NDS)-0833, 2021). A site's number counts its element's sites in the structure's order.", "The gradients are those of the magnetic state, whose order, uneven filling of the orbitals or slight distortion can give a site a gradient or an asymmetry that the structure's symmetry forbids. Where it makes a site's atoms differ, the largest is given. An NQR line leaves out the hyperfine field of that order, which would split it.", "The remaining notes are on the crystal's structure and ground state.", "In our tests on oxides, the gap in r²SCAN with a U missed measured ones by 0.5 eV on average, and was about as often too wide as too narrow.", "r²SCAN+U can choose the wrong magnetic order, or give one to a crystal that really has none.", "With a U, an order of the d orbitals can distort a crystal far more than it really does."], "caution": "Some of these results are doubtful; see the notes after them.", "structure": {"cell": {"a": 3.021, "b": 12.601, "c": 5.171, "beta": 105.33}, "sites": [["Ca", "2e", 0.4722, 0.25, 0.9639], ["V", "2a", 0, 0, 0], ["V", "4f", 0.2716, 0.6089, 0.539], ["O", "2e", 0.8116, 0.25, 0.619], ["O", "4f", 0.0904, 0.1408, 0.2037], ["O", "4f", 0.3643, 0.0485, 0.7135]], "relaxed_in": "r²SCAN+U (U = 1 eV on V)", "starting_structure": "a calculated one from the Open Quantum Materials Database"}, "values": {"sites": {"Ca": {"Vzz_1e21_V_per_m2": 3.62, "asymmetry": 0.14, "isotope": "43Ca", "quadrupole_coupling_size_MHz": 3.57, "highest_NQR_line_MHz": 0.763}, "V1": {"Vzz_1e21_V_per_m2": -5.34, "asymmetry": 0.49, "Vzz_axis": "towards a neighbouring O", "isotope": "51V", "quadrupole_coupling_size_MHz": 6.71, "highest_NQR_line_MHz": 1.4}, "V2": {"Vzz_1e21_V_per_m2": -6.74, "asymmetry": 0.2, "Vzz_axis": "towards a neighbouring O", "isotope": "51V", "quadrupole_coupling_size_MHz": 8.47, "highest_NQR_line_MHz": 1.81}, "O1": {"Vzz_1e21_V_per_m2": -3.89, "asymmetry": 0.97, "isotope": "17O", "quadrupole_coupling_size_MHz": 2.41, "highest_NQR_line_MHz": 0.64}, "O2": {"Vzz_1e21_V_per_m2": -1.94, "asymmetry": 0.88, "isotope": "17O", "quadrupole_coupling_size_MHz": 1.2, "highest_NQR_line_MHz": 0.324}, "O3": {"Vzz_1e21_V_per_m2": 0.91, "asymmetry": 0.79, "isotope": "17O", "quadrupole_coupling_size_MHz": 0.565, "highest_NQR_line_MHz": 0.155}}}, "ground_state": {"method": "r²SCAN+U", "program": "dft", "energy_above_hull_meV_per_atom": 16, "magnetic_order": "antiferromagnetic"}, "notes_on_the_results": {"notes": ["By Löwdin's projections, V1's d orbitals hold 3.57 electrons, and dxy + dx²−y² − (dxz + dyz)/2 − dz² is −0.01, with z along the axis of Vzz; V2's d orbitals hold 3.34 electrons, and dxy + dx²−y² − (dxz + dyz)/2 − dz² is −0.63, with z along the axis of Vzz. These counts move charge from anions to cations, so they compare only between sites with like neighbours, and to about 0.03 electron. A positive imbalance makes Vzz more positive, but uneven p orbitals, which aren't counted, often outweigh it.", "Where the asymmetry is near 1, Vzz's sign and axis say little.", "The remaining notes are on the crystal's structure and ground state.", "The crystal's relaxation began in space group Cmcm with 18 atoms in the primitive cell, and didn't keep that symmetry.", "The electrons with a U may settle in several states, and this is the lowest that a search found in this cell."]}, "run_times": {"this_property": ["r²SCAN+U single point with electric field gradients (36 atoms, 96 k-points, spin-polarised): 70 s on 16 vCPUs (AMD EPYC).", "r²SCAN+U single point (36 atoms, 96 k-points, spin-polarised): 64 s on 16 vCPUs (AMD EPYC).", "Together these used 36 vCPU-minutes."]}}